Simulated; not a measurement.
{"formula": "NbCrMn4", "space_group": "F-43m", "property": "magnetic ground state among collinear orders", "method": {"name": "r²SCAN", "program": "dft", "known_error": "On metals of V to Ni other than oxides and halides in our tests, it told rightly whether a magnet has a net moment or is an antiferromagnet in 82 of 96, made strong magnets' net moments 14% too large on average, and gave moments to 13 of 22 that have no magnetic order. Its competing phases and elements may have used any of our builds. Put on one zero, their energies agreed within 0.13 meV per atom in nine of ten, but about one magnetic run in fifty ended in another state."}, "notes": ["The moments are spins alone, and a site's is that within a sphere whose radius is about 0.4 of its atom's shortest bond.", "r²SCAN puts the magnetic metals Cr, Fe and Co too low in energy beside many of their compounds, so one that has been made can seem unstable, most of all where that element is among its competing phases.", "Plain r²SCAN's moments in the antiferromagnetic metals that we tested were about right where the measured ones are large, but 1 to 2 μB too high where those are about 2 μB or less. Plain r²SCAN also gives moments, small or large, to many metals that have no magnetic order."], "caution": "Some of these results are doubtful; see the notes after them.", "values": {"magnetic_order": "antiferromagnetic", "kind_of_order_is_decided_in_this_method": true, "net_moment_μB_per_formula_unit": 0.0, "site_moments_μB": {"Cr": [3.33, -3.33], "Mn": [2.82, -2.82]}, "list_of_orders": [{"order": "the ground state's order (spins opposed in 2/3 of the Mn–Mn pairs at 2.44 Å, none at 2.48 Å, 2/3 of the Cr–Mn pairs at 2.89 Å and 2/3 of the Mn–Mn pairs at 4.26 Å)", "energy_meV_per_magnetic_atom": -334}, {"order": "spins opposed in 2/3 of the Mn–Mn pairs at 2.44 Å, 2/3 at 2.48 Å, half of the Cr–Mn pairs at 2.89 Å and 2/3 of the Mn–Mn pairs at 4.26 Å", "energy_meV_per_magnetic_atom": -308}, {"order": "spins opposed in 2/3 of the Mn–Mn pairs at 2.44 Å, none at 2.48 Å, 1/3 of the Cr–Mn pairs at 2.89 Å and 2/3 of the Mn–Mn pairs at 4.26 Å", "energy_meV_per_magnetic_atom": -297}, {"order": "Cr opposed to Mn (spins opposed in none of the Mn–Mn pairs at 2.44 Å, none at 2.48 Å, all of the Cr–Mn pairs at 2.89 Å and none of the Mn–Mn pairs at 4.26 Å)", "energy_meV_per_magnetic_atom": -227}, {"order": "parallel spins on Cr and Mn with Nb opposed (1.2 μB on Cr)", "energy_meV_per_magnetic_atom": 0}]}, "structure": {"cell": {"a": 6.964}, "sites": [["Nb", "4a", 0, 0, 0], ["Cr", "4c", 0.25, 0.25, 0.25], ["Mn", "16e", 0.6241, 0.6241, 0.6241]], "relaxed_in": "r²SCAN", "starting_structure": "a calculated one from the Alexandria database"}, "ground_state": {"method": "r²SCAN", "program": "dft", "energy_above_hull_meV_per_atom": 145}, "notes_on_the_results": {"notes": ["By their coarse meshes of k-points, the list's energies can be several meV off.", "Spins are opposed in 2/3 of the Mn–Mn pairs at 2.44 Å and in none at 2.48 Å.", "This is the lowest state found from 27 collinear starts. The list's distances and energies, per Cr or Mn atom, are from rougher runs with fewer k-points, on one structure close to the final one. With the two compared states relaxed and with the full k-points, this state lies 207 meV per Cr or Mn atom below parallel spins. The list leaves out further states, from −289 up.", "In its magnetic order, a distortion shifts atoms by up to 0.05 Å, which is averaged out in the structure that is given."]}}